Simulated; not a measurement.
{"series": "Capture at the (+2/+1) level of Si_i in silicon, alone and with a neighbouring defect", "what_changes": "the neighbour", "about": "These values are gathered from the members' own records, and the series may have further members that aren't given here. A pair of members is compared in the methods that have both. The methods disagree on it if two put it in opposite orders, each by more than any stated margin, and it's otherwise too close to tell if one is within that margin. Signs are counted likewise. A percentage is null where the mean size is within the margin. Agreement between methods doesn't show that they're right.", "quantities": [{"quantity": "the level above the valence band, in eV", "methods_and_checks": ["DFT, in supercells of 120 to 224 sites, with the screened hybrid HSE06, r²SCAN with 1/ε∞ of exact exchange (DD-r²SCAN), the middle-range hybrid HISS and plain r²SCAN. Each has its own band edges and its own curves, along the line between the two charges' minima. A small v is a vacancy. HSE06's levels passed their lab check, missing 55 measured ones, mostly in Si, Ge and GaN, by 0.13 eV on average (10% of the gap), while HISS's and r²SCAN's failed it. HSE06's differences within a host missed by 0.14 eV, nearly their own mean size, its only three in oxides were about 0.4 eV too shallow, and no gate oxide or silicon nitride was checked."], "members": [{"member": "Si_i", "note": "+1 is never the stable charge.", "DD-r²SCAN": 0.61, "HISS": 0.84, "r²SCAN": 0.41}, {"member": "Al_Si–Si_i", "note": "Its own record has further notes. In Al_Si–Si_i(+2), Al has left its site. In Al_Si–Si_i(+1), Al has left its site. It's outside the gap in r²SCAN.", "HISS": 0.41, "r²SCAN": -0.03}, {"member": "Zn_Si–Si_i", "note": "Its own record has further notes. In Zn_Si–Si_i(+2), Zn has left its site. In Zn_Si–Si_i(+1), Zn has left its site.", "HSE06": 0.32, "DD-r²SCAN": 0.26, "HISS": 0.53, "r²SCAN": 0.01}, {"member": "Ge_Si–Si_i", "note": "+1 is never the stable charge.", "HSE06": 0.71, "DD-r²SCAN": 0.63, "HISS": 0.87, "r²SCAN": 0.43}, {"member": "Sn_Si–Si_i", "note": "+1 is never the stable charge.", "HSE06": 0.73, "DD-r²SCAN": 0.66, "HISS": 0.9, "r²SCAN": 0.46}]}, {"quantity": "the mean of the two charges' relaxation energies, in eV", "methods_and_checks": ["DFT, in supercells of 120 to 224 sites, with the screened hybrid HSE06, r²SCAN with 1/ε∞ of exact exchange (DD-r²SCAN), the middle-range hybrid HISS and plain r²SCAN. Each has its own band edges and its own curves, along the line between the two charges' minima. A small v is a vacancy. These missed their lab check: 20 in HSE06, mostly in GaN, were too large by 0.17 eV on average (53% of their mean), as an offset and not a factor, though changes within a host were good to 28%."], "members": [{"member": "Si_i", "note": "+1 is never the stable charge. HSE06's, DD-r²SCAN's, HISS's and r²SCAN's rest on an extended curve.", "HSE06": 0.29, "DD-r²SCAN": 0.32, "HISS": 0.36, "r²SCAN": 0.29}, {"member": "Al_Si–Si_i", "note": "Its own record has further notes. In Al_Si–Si_i(+2), Al has left its site. In Al_Si–Si_i(+1), Al has left its site.", "HSE06": 0.01, "DD-r²SCAN": 0.01, "HISS": 0.01, "r²SCAN": 0.01}, {"member": "Zn_Si–Si_i", "note": "Its own record has further notes. In Zn_Si–Si_i(+2), Zn has left its site. In Zn_Si–Si_i(+1), Zn has left its site.", "HSE06": 0.01, "DD-r²SCAN": 0.01, "HISS": 0.01, "r²SCAN": 0.01}, {"member": "Ge_Si–Si_i", "note": "+1 is never the stable charge. HSE06's and r²SCAN's rest on an extended curve.", "HSE06": 0.28, "DD-r²SCAN": 0.3, "HISS": 0.35, "r²SCAN": 0.26}, {"member": "Sn_Si–Si_i", "note": "+1 is never the stable charge. HSE06's and r²SCAN's rest on an extended curve.", "HSE06": 0.22, "HISS": 0.27, "r²SCAN": 0.23}]}, {"quantity": "the classical barrier to capturing an electron, in eV, where the level is in the gap and the curves give one under 2.5", "methods_and_checks": ["DFT, in supercells of 120 to 224 sites, with the screened hybrid HSE06, r²SCAN with 1/ε∞ of exact exchange (DD-r²SCAN), the middle-range hybrid HISS and plain r²SCAN. Each has its own band edges and its own curves, along the line between the two charges' minima. A small v is a vacancy. These missed their lab check: half of 16 in HSE06 were 0.12 to 2.3 eV where the measured activation energy is under 0.09, so a high one doesn't show that the real capture is slow."], "members": [{"member": "Si_i", "note": "+1 is never the stable charge. HSE06's, HISS's and r²SCAN's rest on an extended curve.", "r²SCAN": 0.03}, {"member": "Al_Si–Si_i", "note": "Its own record has further notes. In Al_Si–Si_i(+2), Al has left its site. In Al_Si–Si_i(+1), Al has left its site. HSE06's is over 2.5."}, {"member": "Zn_Si–Si_i", "note": "Its own record has further notes. In Zn_Si–Si_i(+2), Zn has left its site. In Zn_Si–Si_i(+1), Zn has left its site. HSE06's is over 2.5."}, {"member": "Ge_Si–Si_i", "note": "+1 is never the stable charge. HSE06's and r²SCAN's rest on an extended curve."}, {"member": "Sn_Si–Si_i", "note": "+1 is never the stable charge. HSE06's is 0.1 to 0.2, by where the extension begins. r²SCAN's rests on an extended curve.", "r²SCAN": 0.04}]}, {"quantity": "the classical barrier to capturing a hole, in eV, where the level is in the gap and the curves give one under 2.5", "methods_and_checks": ["DFT, in supercells of 120 to 224 sites, with the screened hybrid HSE06, r²SCAN with 1/ε∞ of exact exchange (DD-r²SCAN), the middle-range hybrid HISS and plain r²SCAN. Each has its own band edges and its own curves, along the line between the two charges' minima. A small v is a vacancy. These missed their lab check: half of 16 in HSE06 were 0.12 to 2.3 eV where the measured activation energy is under 0.09, so a high one doesn't show that the real capture is slow."], "members": [{"member": "Si_i", "note": "+1 is never the stable charge.", "HSE06": 0.09, "DD-r²SCAN": 0.03, "r²SCAN": 0.0}, {"member": "Al_Si–Si_i", "note": "Its own record has further notes. In Al_Si–Si_i(+2), Al has left its site. In Al_Si–Si_i(+1), Al has left its site."}, {"member": "Zn_Si–Si_i", "note": "Its own record has further notes. In Zn_Si–Si_i(+2), Zn has left its site. In Zn_Si–Si_i(+1), Zn has left its site.", "r²SCAN": 0.0}, {"member": "Ge_Si–Si_i", "note": "+1 is never the stable charge.", "DD-r²SCAN": 0.04, "r²SCAN": 0.0}, {"member": "Sn_Si–Si_i", "note": "+1 is never the stable charge. HISS's rests on an extended curve.", "DD-r²SCAN": 0.09, "r²SCAN": 0.02}]}]}